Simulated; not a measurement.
{"formula": "HoMnSi", "space_group": "Pnma", "property": "orbital make-up of the electronic states", "method": {"name": "r²SCAN, with Löwdin's projections of the states", "program": "our DFT code", "known_error": "In our tests on 61 crystals, our DFT code and VASP agreed within 0.05 eV on a centre and 1 point on a share nine times in ten, but another choice of orbitals often changes a share by 10 to 60% of itself, and typically moves a centre by 0.1 eV, or by 0.3 for an early metal's d and 0.7 for a metal's p."}, "notes": ["Our DFT code projects the states on free atoms' orbitals, made orthogonal by Löwdin's method, and our own script averages over energy, so counts and shares are approximate.", "A shell's centre is the mean energy of the middle 80% of its filled states, over all its element's atoms, and its marks are the means around their 10% and 90% points. Its count includes its share of the bonds, so a formally empty shell has one too.", "Energies are from the Fermi level, and states are counted down to −12 eV, or −17 for Ho 5d and Si 3p. A shell may have gaps between its marks, so its centre is a mean and needn't be a level. Weight in a distant band can pull a mark far out, and the centre too.", "Densities of states are of both spins, and are converged to about 5%, except beside narrow peaks and in dips. Those at the Fermi level are averaged over about 0.1 eV, so beside a steep edge they take in its tail.", "The rest of the states lies in shells that aren't named, such as most elements' outer s, or in no orbital, as between the atoms. Most metals' empty p shells aren't projected on, so their neighbours' counts and shares take in part of that weight.", "The d shell of Ho is wide enough to take in part of the neighbours' states, so its weight in the filled states and at the Fermi level can be too high.", "The remaining notes are on the crystal's structure and ground state.", "Ho is calculated as trivalent, with its 4f electrons held in the core, so their moment and levels are left out. Its PAW file is pslibrary's, regenerated with an added f projector that was set by agreement with VASP.", "r²SCAN can give a metal moments that are too large, or that the real one lacks, and can choose the wrong order.", "r²SCAN's large moments on Mn made several metals' volumes over 5% too large in our tests."], "caution": "The crystal's structure or ground state is in some doubt; see the notes after the results.", "structure": {"cell": {"a": 6.927, "b": 4.102, "c": 7.91}, "sites": [["Ho", "4c", 0.0179, 0.25, 0.1842], ["Mn", "4c", 0.1455, 0.25, 0.5628], ["Si", "4c", 0.2786, 0.25, 0.8857]], "relaxed_in": "r²SCAN", "starting_structure": "a calculated one from the Materials Project"}, "values": {"filled_shells": {"Ho 5d": {"electrons_per_atom": 2.3, "centre_eV": -2.35, "lower_mark_eV": -6.7, "upper_mark_eV": -0.2}, "Mn 3d": {"electrons_per_atom": 5.6, "centre_eV": -3.01, "lower_mark_eV": -4.2, "upper_mark_eV": -1.0}, "Si 3p": {"electrons_per_atom": 3.4, "centre_eV": -2.74, "lower_mark_eV": -4.7, "upper_mark_eV": -1.1}}, "states_at_the_fermi_level_per_eV_per_atom": 0.75, "mean_states_per_eV_per_atom_in_ranges_from_the_fermi_level": {"−1.5 to 0 eV": 0.58, "−0.3 to 0 eV": 0.72, "0 to 0.3 eV": 0.6, "0 to 1.5 eV": 0.68}, "shares_at_the_fermi_level_percent": {"Ho 5d": 44, "Mn 3d": 37, "Si 3p": 7, "the rest": 12}, "states_at_the_fermi_level_per_eV_per_atom_of_its_element": {"Ho 5d": 0.99, "Mn 3d": 0.83, "Si 3p": 0.15}}, "ground_state": {"method": "r²SCAN", "program": "our DFT code", "energy_above_hull_meV_per_atom": 0, "magnetic_order_without_4f_moments": "antiferromagnetic"}, "notes_on_the_results": {"notes": ["Within 1.5 eV of the Fermi level the density of states, per eV and atom and averaged over about 0.1 eV, is highest (1.15) at +1.00 eV. Within 1.5 eV of the Fermi level it is lowest (0.34) at −0.60 eV.", "The remaining notes are on the crystal's structure and ground state.", "Learned potentials relaxed some other structures of this formula and put them higher, and DFT didn't calculate them, so one may still be lower."]}, "run_times": {"this_property": ["Our DFT code, r²SCAN single point with density of states (12 atoms, 225 k-points, 1,440-point k-mesh for the density of states, spin-polarised): 2.3 min on 16 vCPUs (AMD EPYC)."]}}